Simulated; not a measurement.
{"formula": "BaSrAu3", "space_group": "Cmcm", "property": "optical response and colour of a metal", "method": {"name": "r²SCAN", "program": "dft", "known_error": "In our tests on 21 metals, its reflectance near 633 nm missed the measured one by 4 percentage points in the median, but by 19 to 28 in copper, TiN and AuAl₂, and in an earlier test by 38 in VN."}, "notes": ["The spectrum is that of independent particles, without local fields or spin–orbit coupling. The free electrons' damping isn't calculated, but taken as 0.1 eV. The transitions between bands are smeared by 0.1 eV, and their lifetimes, which would smooth peaks and dips, are left out.", "A reflectance is a flat surface's at normal incidence, and the colour is that of its mirror reflection in daylight. They and ε are means over polarisations. The film is free-standing and has that mean ε, and the sunlight is AM1.5G. The sphere is far smaller than the wavelength, and a value for a range is a mean over photon energy. The dip is the lowest clear local minimum from 390 to 750 nm, and its place is only rough.", "r²SCAN puts the filled d bands of Au too high, so any transitions from them begin too low, in a true metal by some tenths of an eV.", "The lowest plasmon is taken as the first energy at which ε₁ rises through zero with an ε₂ under 2, or under 5 if that zero is sharp. The strongest peak of energy loss can lie far higher."], "structure": {"cell": {"a": 4.245, "b": 29.002, "c": 4.706}, "sites": [["Ba", "4c", 0, 0.0724, 0.25], ["Sr", "4c", 0, 0.7956, 0.25], ["Au", "4c", 0, 0.3776, 0.25], ["Au", "4c", 0, 0.4742, 0.25], ["Au", "4c", 0, 0.6814, 0.25]], "relaxed_in": "r²SCAN", "starting_structure": "a calculated one from the Alexandria database"}, "values": {"unscreened_plasma_energy_of_free_electrons_eV": 3.46, "least_unscreened_plasma_energy_over_polarisations_eV": 3.02, "polarisation_of_plasmon_and_onset": "along c", "lowest_plasmon_eV": 7.3, "interband_onset_eV": null, "reflectance_percent": {"450 nm": 40, "550 nm": 44, "633 nm": 47, "650 nm": 48}, "permittivity_at_633_nm": {"ε1": -3.1, "ε2": 11}, "dip_in_reflectance": {"wavelength_nm": 490, "reflectance_percent": 36}, "interband_ε2": {"0.5 eV": 44, "0.75 eV": 23, "1 eV": 13, "1.25 eV": 14, "1.5 eV": 17, "2 eV": 10, "3 eV": 6.4, "5 eV": 5.0}, "plasmonic_quality_−ε1/ε2_at_633_nm": 0.29, "colour_CIELAB": {"L*": 72, "a*": 3, "b*": 6, "C*": 7}, "sunlight_absorbed_by_an_opaque_piece_percent": 50, "daylight_through_a_10_nm_film_percent": 46, "width_of_hyperbolic_range_eV": 0.0, "absorption_of_a_small_sphere_in_water_um2_per_um3": {"400 to 700 nm": 26, "700 to 1350 nm": 10}, "mean_interband_ε2_from_800_to_2500_nm": 20}, "ground_state": {"method": "r²SCAN", "program": "dft", "energy_above_hull_meV_per_atom": 6, "magnetic_order": "none"}, "notes_on_the_results": {"notes": ["The free electrons' plasma energy is 3.46 eV (3.0 along a, 3.4 along b and 3.9 along c). The plasmon is given for light polarised along c, where the crystal conducts best. That polarisation's ε₁ first rises through zero at 1.20 eV, but with an ε₂ of 15 that is too damped to count as a plasmon. The lowest zero that is sharp, or has little loss, is the plasmon at 7.30 eV. By axis, the lowest plasmons are: none under 8 eV (a zero at 1.73 eV is too damped) along a, 7.39 eV (a zero at 1.19 eV is too damped) along b and 7.30 eV (a zero at 1.20 eV is too damped) along c.", "Up to 8 eV, the mean ε₂ of the transitions between bands has a local peak of 17 at 1.5 eV. For light polarised along c, the ε₂ of the transitions between bands is already over 1 at 0.3 eV, the lowest energy that is looked at, so no onset is given. A clear window, in which it stays under 1 just above the plasmon, is looked for only where the plasmon lies under 5 eV.", "At 633 nm, by axis, ε is 1.4 + 5.4i along a, −7.8 + 14i along b and −3.0 + 13i along c. Depending on the polarisation, it reflects 27% along a, 61% along b and 52% along c, a contrast of 34 points.", "Between 0.5 and 5 eV, a small sphere of it in water absorbs with its most prominent peak at 3.10 eV, where its cross-section for each volume is 43 μm² per μm³ and ε is −1.9 + 4.2i for the polarisation that absorbs most. By 5 eV that cross-section has risen further, to 75. The sphere's plasmon needs ε₁ near −3.5 and a small ε₂.", "From 1.74 eV to 6.09 eV, ε₁ is negative for one polarisation and positive for another, and that is the widest of several such stretches. But to count as hyperbolic it has to be larger in size than ε₂ in both, and no such range is 0.05 eV wide. Within that stretch it comes nearest at 2.77 eV, where ε is 3.1 + 5.6i along a, −4.0 + 7.4i along b and 0.27 + 10i along c."]}, "run_times": {"this_property": ["r²SCAN single point with independent-particle optics (10 atoms, 200 k-points, 177 bands, k·p interpolation between the k-points): 2.8 min on 4 vCPUs (AMD EPYC)."]}}